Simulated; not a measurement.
{"formula": "CaTe2", "space_group": "I4/mcm", "property": "effective masses", "method": {"name": "r²SCAN+rVV10 without spin–orbit coupling or phonons, as the bare bands' conductivity masses, averaged over each edge's carriers at 300 K", "program": "The DFT code and BoltzTraP2 26.3.1"}, "notes": ["A carrier's mass is the harmonic mean over directions.", "The distance to the next band is the least at one k-point, among the states within 0.1 eV of the edge.", "Spin–orbit coupling on its heavy atoms can change the masses markedly.", "Coordinates of k are in the reciprocal axes of the conventional cell."], "caution": "Some of these results are doubtful; see the notes after them.", "structure": {"cell": {"a": 6.855, "c": 7.898}, "sites": [["Ca", "4a", 0, 0, 0.25], ["Te", "8h", 0.1438, 0.6438, 0]], "relaxed_in": "r²SCAN+rVV10", "starting_structure": "a calculated one from the Alexandria database"}, "values": {"electron_mass_mₑ": 0.46, "electron_masses_by_direction_mₑ": {"in the ab plane": 0.32, "along c": 3.0}, "electron_density_of_states_mass_mₑ": 2.5, "effective_density_of_conduction_states_at_300_K_per_cm3": 9.6e+19, "conduction_bottom_at": "near k = (0.29, 0.26, 0.03)", "distance_to_the_next_conduction_band_eV": 0.44, "hole_mass_mₑ": 0.33, "hole_masses_by_direction_mₑ": {"in the ab plane": 0.24, "along c": 1.3}, "hole_density_of_states_mass_mₑ": 0.41, "effective_density_of_valence_states_at_300_K_per_cm3": 6.7e+18, "valence_top_at": "zone-boundary point k = (0, 0, 1)", "distance_to_the_next_valence_band_eV": 1.21}, "ground_state": {"method": "r²SCAN+rVV10", "program": "dft", "energy_above_hull_meV_per_atom": 46, "magnetic_order": "none"}, "notes_on_the_results": {"notes": ["The gap of these bands, 0.30 eV, is well under HSE06's with spin–orbit coupling, 0.59, so a light band's mass is probably too light.", "The remaining notes are on the crystal's structure and ground state.", "Learned potentials relaxed some other structures of this formula and put them higher, and DFT didn't calculate them, so one may still be lower.", "In r²SCAN+rVV10, a gap as narrow as this crystal's is often half the real one, or less."], "on_the_method": {"known_error": "These bands' gap is far from HSE06's, which our tests don't cover, and a light band's mass can then be off by a factor of two or more."}}, "run_times": {"this_property": ["r²SCAN+rVV10 single point with band energies, 2 runs (6 atoms, 5×5×5 k-mesh): 8 s (bands at 1 k-point) and 10 s (bands at 40 k-points) on 4 vCPUs (AMD EPYC).", "r²SCAN+rVV10 single point with band energies, 5 runs (6 atoms, 5×5×5 k-mesh): from 7 s (bands at 272 k-points) to 8 s (bands at 320 k-points) on 16 vCPUs (AMD EPYC), summing to 39 s.", "BoltzTraP2, band interpolation and Boltzmann transport (6 atoms, 3 bands, 772 irreducible k-points): 29 s on 4 vCPUs (AMD EPYC).", "Together these used 14 vCPU-minutes."]}}